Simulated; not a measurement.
{"formula": "YMgCu", "space_group": "P-62m", "property": "Bader charges", "method": {"name": "r²SCAN, with Bader's analysis of the density", "program": "our DFT code", "known_error": "In our tests on over 100 crystals, our DFT code's and VASP's mean charges of an element differed by 0.01 e in the median, and by about 0.3 e at most, in perchlorates, where our DFT code's match a calculation with all the electrons."}, "notes": ["Sites are numbered by element in the order of the structure's list, and are given only where an element's atoms differ by 0.05 e or more.", "A Bader charge is not an oxidation state: in a salt it's usually smaller, and in an alloy it also counts how the atoms share the space.", "Our own script averages the atoms' charges, and gives any maximum of the density on a bond between two like atoms of a non-metal or metalloid to those atoms.", "Electrons between the atoms, as in an electride, count as an atom's unless the density has a maximum there."], "values": {"mean_charges_e": {"Y": 1.48, "Mg": 1.22, "Cu": -2.71}, "charges_of_unlike_sites_e": {"Cu1": -3.11, "Cu2": -2.5}, "mean_basin_volumes_Å3": {"Y": 18.4, "Mg": 9.2, "Cu": 36.4}}, "structure": {"cell": {"a": 7.44, "c": 4.005}, "sites": [["Y", "3f", 0.4139, 0, 0], ["Mg", "3g", 0.7587, 0, 0.5], ["Cu", "1a", 0, 0, 0], ["Cu", "2d", "1/3", "2/3", 0.5]], "relaxed_in": "r²SCAN", "starting_structure": "a calculated one from the Materials Project"}, "ground_state": {"method": "r²SCAN", "program": "our DFT code", "energy_above_hull_meV_per_atom": 1, "magnetic_order": "none"}, "run_times": {"this_property": ["Our DFT code, r²SCAN single point with Bader charges (9 atoms, 588 k-points): 46 s on 4 vCPUs (AMD EPYC)."]}}